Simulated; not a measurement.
{"formula": "Fe3CoPd4", "space_group": "C2/m", "property": "Bader charges", "method": {"name": "r²SCAN, with Bader's analysis of the density", "program": "our DFT code", "known_error": "In our tests on over 100 crystals, our DFT code's and VASP's mean charges of an element differed by 0.01 e in the median, and by about 0.3 e at most, in perchlorates, where our DFT code's match a calculation with all the electrons."}, "notes": ["Sites are numbered by element in the order of the structure's list, and are given only where an element's atoms differ by 0.05 e or more.", "A Bader charge is not an oxidation state: in a salt it's usually smaller, and in an alloy it also counts how the atoms share the space.", "Our own script averages the atoms' charges, and gives any maximum of the density on a bond between two like atoms of a non-metal or metalloid to those atoms.", "Electrons between the atoms, as in an electride, count as an atom's unless the density has a maximum there.", "The remaining notes are on the crystal's structure and ground state.", "r²SCAN puts the magnetic metals Cr, Fe and Co too low in energy beside many of their compounds, so one that has been made can seem unstable, most of all where that element is among its competing phases.", "r²SCAN can give a metal moments that are too large, or that the real one lacks, and can choose the wrong order."], "structure": {"cell": {"a": 8.4, "b": 3.792, "c": 7.66, "beta": 117.17}, "sites": [["Fe", "2a", 0, 0, 0], ["Fe", "4i", 0.4991, 0, 0.2555], ["Co", "2c", 0, 0, 0.5], ["Pd", "4i", 0.2494, 0, 0.3753], ["Pd", "4i", 0.2503, 0, 0.8744]], "relaxed_in": "r²SCAN", "starting_structure": "a calculated one from the Alexandria database"}, "values": {"mean_charges_e": {"Fe": 0.61, "Co": 0.3, "Pd": -0.54}, "charges_of_unlike_sites_e": {"Fe1": 0.56, "Fe2": 0.64}, "mean_basin_volumes_Å3": {"Fe": 11.0, "Co": 11.4, "Pd": 16.1}}, "ground_state": {"method": "r²SCAN", "program": "our DFT code", "energy_above_hull_meV_per_atom": 78, "magnetic_order": "ferromagnetic"}, "run_times": {"this_property": ["Our DFT code, r²SCAN single point with Bader charges (8 atoms, 882 k-points, spin-polarised): 65 s on 16 vCPUs (AMD EPYC)."]}}